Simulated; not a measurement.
{"formula": "SrAu2SiTe4", "space_group": "I222", "property": "refractive index and optical absorption", "method": {"name": "r²SCAN+rVV10 by independent particles, moved to HSE06's gap, without excitons, local fields, phonons or spin–orbit coupling", "program": "dft", "known_error": "In our tests on 54 crystals with direct gaps over 1.2 eV, it missed the refractive index measured below the gap by 3% on average, while Abbe numbers were about a quarter too high, and absorption near the edge was often only half the measured."}, "notes": ["Coordinates of k are in the reciprocal axes of the conventional cell.", "The remaining notes are on the crystal's structure and ground state.", "The ground state's two gaps alone don't show whether spin–orbit coupling has inverted the bands.", "Without spin–orbit coupling, a narrow gap in r²SCAN+rVV10 of a compound of Sb, Te, Hg or Tl can be too wide as well as too narrow."], "caution": "Some of these results are doubtful; see the notes after them.", "structure": {"cell": {"a": 7.181, "b": 8.289, "c": 8.372}, "sites": [["Sr", "2a", 0, 0, 0], ["Au", "4h", 0.5, 0.3236, 0], ["Si", "2d", 0, 0.5, 0], ["Te", "8k", 0.2019, 0.3261, 0.1796]], "relaxed_in": "r²SCAN+rVV10", "starting_structure": "a calculated one from the Alexandria database"}, "values": {"refractive_index_at_long_wavelengths": 3.08, "electronic_permittivity": 9.48, "refractive_index_at_589_nm": 3.67, "refractive_index_at_589_nm_by_polarisation": {"along a": 4.08, "along b": 3.27, "along c": 3.62}, "birefringence_at_long_wavelengths": 0.427, "birefringence_at_589_nm": 0.813, "abbe_number": null, "onset_of_direct_absorption_at_1_per_μm_eV": 1.62, "onset_above_band_gap_eV": 1.15, "onset_of_direct_absorption_at_10_per_μm_eV": 2.25, "direct_absorption_at_589_nm_per_μm": 6.7, "efficiency_of_an_ideal_solar_cell_0.5_μm_thick_by_direct_absorption_percent": 6.3}, "ground_state": {"method": "r²SCAN+rVV10", "program": "dft", "energy_above_hull_meV_per_atom": 60, "magnetic_order": "none"}, "notes_on_the_results": {"notes": ["Every transition is moved up by 0.26 eV, which makes the least direct gap 0.47 eV, as in HSE06. That is also its band gap.", "The transition across r²SCAN+rVV10's least direct gap, at the zone-boundary point k = (0, 0, 1), is weak: its Kane energy 2|p|²/m is 0.05 eV, as a mean over polarisations (0.00 along a, 0.16 along b and 0.00 along c). The first transition at that point whose mean Kane energy is 1 eV or more lies 1.75 eV higher.", "Direct absorption that is under 1 per μm, but can still matter in a thick piece, begins at the least direct gap of 0.47 eV.", "Some polarisation reaches 1 per μm at 1.51 eV, and at 1.77 eV all of them do, a spread of 0.26 eV. By axis, it is first reached at 1.51 eV along a, 1.65 eV along b and 1.77 eV along c.", "Up to 7 eV, the mean ε₂, smoothed, has peaks of 13 at 3.8 eV and 12 at 4.6 eV.", "Light of 589 nm lies above the direct gap, so the index there is the real part of a complex one, which we haven't tested and which can change fast with the wavelength. The mean index doesn't rise from 656 nm to 486, where it is 3.65 and 3.61, so it has no Abbe number.", "Sunlight (AM1.5G) offers 66.8 mA/cm² above the band gap of 0.47 eV, of which a film 500 nm thick on a mirror, with no reflection at its front, absorbs 34.7. With only the radiative loss of a perfect absorber with that gap, a film's efficiency would be 6.3%. That is as uncertain as the absorption near the edge.", "The shift exceeds the gap that it corrects, so the strength of the absorption near the edge is uncertain. If p, d or f levels of Au and Te form a band edge, spin–orbit coupling mixes them, which can brighten a weak or forbidden transition, though not one that parity forbids, and can shrink the spread between polarisations.", "Spin–orbit coupling may invert these bands, which would make this spectrum's edge false.", "The onsets share the error of HSE06's gap. In our tests on 27 semiconductors to which it gave under 1 eV, HSE06 missed the measured gap by 0.2 eV on average."]}, "run_times": {"this_property": ["HSE06 single point (8 atoms, 4×4×4 k-mesh): 23 s on 16 vCPUs (AMD EPYC).", "HSE06 single point with band energies (8 atoms, 4×4×4 k-mesh, bands at 4 k-points): 51 s on 16 vCPUs (AMD EPYC).", "r²SCAN+rVV10 single point with independent-particle optics, 2 runs (8 atoms, 5×5×5 k-mesh): 32 s (1 k-point for the optics, 17 empty bands) and 5.9 min (49 empty bands) on 4 vCPUs (AMD EPYC).", "Together these used 46 vCPU-minutes."]}}